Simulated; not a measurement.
{"formula": "K3Cu2MgCl9", "space_group": "P-3m1", "property": "band gap", "method": {"name": "HSE06, without phonons or spin–orbit coupling", "program": "dft", "known_error": "In our tests on 44 magnetic insulators of 3d metals, HSE06 missed the measured gap, mostly an edge of absorption, by 0.7 eV on average, and was usually too wide."}, "notes": ["Whether the gap is direct is judged in the zone of the magnetic cell, which is twice as large as the crystal's primitive cell and folds its bands.", "The remaining notes are on the crystal's structure and ground state.", "r²SCAN can choose the wrong magnetic order, or give one to a crystal that really has none."], "caution": "The crystal's structure or ground state is in some doubt; see the notes after the results.", "structure": {"cell": {"a": 6.887, "c": 8.447}, "sites": [["K", "1a", 0, 0, 0], ["K", "2d", "1/3", "2/3", 0.3359], ["Cu", "2d", "1/3", "2/3", 0.8398], ["Mg", "1b", 0, 0, 0.5], ["Cl", "3e", 0.5, 0, 0], ["Cl", "6i", 0.1687, 0.8313, 0.6715]], "relaxed_in": "r²SCAN", "starting_structure": "a calculated one from the Alexandria database"}, "values": {"band_gap_eV": 1.07, "gap_type": "direct", "least_direct_gap_eV": 1.07, "sizes_of_the_largest_moments_within_atomic_spheres_μB": {"Cu": 0.7}}, "ground_state": {"method": "r²SCAN", "program": "dft", "energy_above_hull_meV_per_atom": 49, "band_gap_eV": 0.21, "magnetic_order": "antiferromagnetic", "kind_of_order_is_decided_in_this_method": false}, "notes_on_the_results": {"notes": ["The remaining notes are on the crystal's structure and ground state.", "The magnetic order is undecided, since the states that were compared may fill their orbitals differently.", "In its magnetic order, a distortion strains the crystal by up to 1.1% and shifts atoms by up to 0.06 Å, which is averaged out in the structure that is given."]}, "run_times": {"this_property": ["HSE06 single point with band energies, 2 runs (30 atoms, 12 k-points, spin-polarised): 80 s (bands at 8 k-points) and 1.7 min (bands at 7 k-points) on 32 vCPUs (Intel Xeon)."]}}